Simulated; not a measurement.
{"formula": "VNiRh6", "space_group": "I4/mmm", "property": "optical response and colour of a metal", "method": {"name": "r²SCAN", "program": "dft", "known_error": "In our tests on 21 metals, its reflectance near 633 nm missed the measured one by 4 percentage points in the median, but by 19 to 28 in copper, TiN and AuAl₂, and in an earlier test by 38 in VN."}, "notes": ["The spectrum is that of independent particles, without local fields or spin–orbit coupling. The free electrons' damping isn't calculated, but taken as 0.1 eV. The transitions between bands are smeared by 0.1 eV, and their lifetimes, which would smooth peaks and dips, are left out.", "A reflectance is a flat surface's at normal incidence, and the colour is that of its mirror reflection in daylight. They and ε are means over polarisations. The film is free-standing and has that mean ε, and the sunlight is AM1.5G. The sphere is far smaller than the wavelength, and a value for a range is a mean over photon energy.", "The lowest plasmon is taken as the first energy at which ε₁ rises through zero with an ε₂ under 2, or under 5 if that zero is sharp. The strongest peak of energy loss can lie far higher. Over 8 eV ε₁ often grazes zero, so the plasmon can be many eV wide, and another zero could have counted. Its energy hasn't been tested against measurement."], "values": {"unscreened_plasma_energy_of_free_electrons_eV": 5.53, "least_unscreened_plasma_energy_over_polarisations_eV": 3.77, "polarisation_of_plasmon_and_onset": "across c", "lowest_plasmon_eV": 9.25, "interband_onset_eV": null, "reflectance_percent": {"450 nm": 75, "550 nm": 76, "633 nm": 77, "650 nm": 77}, "permittivity_at_633_nm": {"ε1": -27, "ε2": 40}, "interband_ε2": {"0.5 eV": 163, "0.75 eV": 108, "1 eV": 103, "1.25 eV": 87, "1.5 eV": 63, "2 eV": 38, "3 eV": 19, "5 eV": 4.8}, "plasmonic_quality_−ε1/ε2_at_633_nm": 0.68, "colour_CIELAB": {"L*": 90, "a*": 0, "b*": 0, "C*": 0}, "sunlight_absorbed_by_an_opaque_piece_percent": 22, "daylight_through_a_10_nm_film_percent": 8, "width_of_hyperbolic_range_eV": 0.0, "absorption_of_a_small_sphere_in_water_um2_per_um3": {"400 to 700 nm": 6.3, "700 to 1350 nm": 1.7}, "mean_interband_ε2_from_800_to_2500_nm": 100}, "structure": {"cell": {"a": 3.774, "c": 14.816}, "sites": [["V", "2a", 0, 0, 0], ["Ni", "2b", 0, 0, 0.5], ["Rh", "4e", 0, 0, 0.2546], ["Rh", "8g", 0, 0.5, 0.1184]], "relaxed_in": "r²SCAN", "starting_structure": "a calculated one from the Alexandria database"}, "ground_state": {"method": "r²SCAN", "program": "dft", "energy_above_hull_meV_per_atom": 27, "magnetic_order": "none"}, "notes_on_the_results": {"notes": ["The free electrons' plasma energy is 5.53 eV (6.2 across c and 3.8 along c). The plasmon is given for light polarised across c, where the crystal conducts best. With the transitions between bands, the lowest plasmon lies at 9.25 eV, where that polarisation's ε₁ rises through zero and ε₂, with the free electrons' part, is 1.3.", "For light polarised across c, the ε₂ of the transitions between bands is already over 1 at 0.3 eV, the lowest energy that is looked at, so no onset is given. A clear window, in which it stays under 1 just above the plasmon, is looked for only where the plasmon lies under 5 eV.", "The absorption of a small sphere of it in water has no strong, clear peak between 0.5 and 5 eV, but rises to 75 μm² per μm³ by 5 eV. The sphere's plasmon needs ε₁ near −3.5 and a small ε₂.", "From 0.43 eV to 1.08 eV, ε₁ is negative for one polarisation and positive for another. But to count as hyperbolic it has to be larger in size than ε₂ in both, and no such range is 0.05 eV wide. Within that stretch it comes nearest at 0.96 eV, where ε is −42 + 94i across c and 27 + 127i along c."]}, "run_times": {"this_property": ["r²SCAN single point with independent-particle optics (8 atoms, 512 k-points, 143 bands, k·p interpolation between the k-points): 1.9 min on 4 vCPUs (AMD EPYC)."]}}